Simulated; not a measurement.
{"formula": "BaEu2Si3O10", "space_group": "P2_1/m", "property": "relaxed structure and formation energy", "method": {"name": "r²SCAN", "program": "dft", "known_error": "On oxides and halides in our tests, it missed measured formation enthalpies by 0.07 eV per atom and volumes by 1% on average. Its competing phases and elements may have used any of our builds. Put on one zero, their energies agreed within 0.13 meV per atom in nine of ten, but about one magnetic run in fifty ended in another state."}, "notes": ["A learned potential took the relaxation's first steps, and DFT finished it. No distortion of lower symmetry was looked for, except any that an order of spins or orbitals brings, so the crystal may be unstable against one.", "The hull is built from a list of measured and predicted phases of these elements, in the same method. Most of those were relaxed by a learned potential and then loosely by DFT, which in a few left the potential's cell as it was.", "A label such as Si1 counts that element's sites, in the structure's order.", "Our list of phases has no other structure of this formula, so none was compared.", "r²SCAN puts Eu's filled 4f levels too high, which narrows the gap of a compound of divalent Eu or closes it, and its volume can be 5% too small. It also binds trivalent Eu too weakly, by about 0.6 eV for each Eu atom beyond its usual error, in our test against measurement.", "Beside the open 4f shell of trivalent Ce, Eu or Yb, the gap in r²SCAN usually opens at the 4f levels, and was 4 to 8 times too narrow in our tests on five oxides.", "r²SCAN can choose the wrong magnetic order, or give one to a crystal that really has none."], "caution": "Some of these results are doubtful; see the notes after them.", "values": {"formation_energy_eV_per_atom": -3.196, "energy_above_hull_meV_per_atom": 8, "cohesive_energy_eV_per_atom": 6.25, "band_gap_eV": 0.5, "gap_is_direct": false, "least_direct_gap_eV": 0.53, "density_g_per_cm3": 5.1, "volume_Å3_per_atom": 13.96, "magnetic_order": "ferromagnetic", "kind_of_order_is_decided_in_this_method": false, "net_moment_μB_per_formula_unit": 12.0, "dimensions_of_bonding": 3, "is_polar": false, "nearest_neighbours_Å": {"Si–O": 1.61, "Eu–O": 2.24, "Ba–O": 2.7}, "neighbours": {"Ba": "10 O at 2.70 to 3.47 Å [2 more O at 3.60 Å]", "Eu": "6 O at 2.24 to 2.42 Å", "Si1 and Si2": "4 O at 1.61 to 1.68 Å [SiO₄ tetrahedron, angles 106 to 114°]", "O1 and O2": "1 Si at 1.61 to 1.62 Å, 2 Eu at 2.35 to 2.42 Å and 1 Ba at 2.90 to 2.98 Å", "O3": "1 Si at 1.64 Å, 2 Eu at 2.33 and 2.35 Å and 1 Ba at 3.47 Å", "O4 and O5": "1 Si at 1.61 Å, 1 Eu at 2.24 to 2.27 Å and 1 Ba at 2.70 to 2.78 Å", "O6": "2 Si at 1.65 and 1.68 Å (136° apart) and 1 Ba at 3.11 Å"}, "shortest_distances_of_other_pairs_Å": {"Si–Si": 3.09, "Eu–Si": 3.41, "Ba–Si": 3.52, "Eu–Eu": 3.58, "Ba–Eu": 3.92}, "lowest_mixture_of_other_formulas": [{"formula": "Ba2Eu2Si4O13", "space_group": "C2/c", "share_of_atoms": 0.656, "formation_energy_eV_per_atom": -3.223, "structure_is_by_analogy": true}, {"formula": "Eu5Si3O13", "space_group": "P6_3/m", "share_of_atoms": 0.263, "formation_energy_eV_per_atom": -3.287, "structure_is_from": "the Materials Project"}, {"formula": "SiO2", "space_group": "P3_221", "share_of_atoms": 0.075, "formation_energy_eV_per_atom": -3.021, "structure_is_from": "the Materials Project"}, {"formula": "O2", "space_group": "C2/m", "share_of_atoms": 0.006, "formation_energy_eV_per_atom": -0.028, "structure_is_from": "the Materials Project"}], "energy_above_that_mixture_meV_per_atom": 8}, "structure": {"cell": {"a": 5.51, "b": 12.16, "c": 6.94, "beta": 106.08}, "sites": [["Ba", "2e", 0.2336, 0.25, 0.4886], ["Eu", "4f", 0.1667, 0.5963, 0.1849], ["Si", "2e", 0.4109, 0.25, 0.0159], ["Si", "4f", 0.3051, 0.5637, 0.7108], ["O", "2e", 0.1238, 0.25, 0.8738], ["O", "2e", 0.6146, 0.25, 0.8877], ["O", "4f", 0.1054, 0.5559, 0.8467], ["O", "4f", 0.1702, 0.6262, 0.5038], ["O", "4f", 0.4185, 0.0549, 0.6825], ["O", "4f", 0.4495, 0.1416, 0.1647]], "relaxed_in": "r²SCAN", "before_relaxation": {"source": "a guess, made by putting other elements into another crystal's structure, and relaxing or resizing it with learned potentials", "space_group": "P2_1/m", "cell": {"a": 5.486, "b": 12.348, "c": 6.929, "beta": 106.23}, "sites": [["Ba", "2e", 0.2427, 0.25, 0.4871], ["Eu", "4f", 0.1612, 0.5976, 0.1871], ["Si", "2e", 0.417, 0.25, 0.0137], ["Si", "4f", 0.3027, 0.563, 0.7148], ["O", "2e", 0.1278, 0.25, 0.8717], ["O", "2e", 0.6181, 0.25, 0.8825], ["O", "4f", 0.1021, 0.5552, 0.8509], ["O", "4f", 0.163, 0.624, 0.5062], ["O", "4f", 0.4213, 0.0529, 0.6871], ["O", "4f", 0.457, 0.1435, 0.1634]]}}, "notes_on_the_results": {"notes": ["Through its 10 O, Ba shares edges with 4 Eu and 4 Si, and corners with 4 Eu and 4 Si. Through its 6 O, Eu shares edges with 2 Ba and 2 Eu, and corners with 2 Ba and 6 Si. Through its 4 O, Si1 shares edges with 2 Ba, and corners with 4 Eu and 2 Si (Si–O–Si 136°). Through its 4 O, Si2 shares an edge with 1 Ba, and corners with 2 Ba, 4 Eu and 1 Si (Si–O–Si 136°).", "The formation energy is relative to bcc Ba, distorted bcc Eu (antiferromagnetic in r²SCAN), diamond Si and O₂ molecules.", "The relaxed crystal is itself among the listed phases, one built by analogy with a form of BaLu₂Si₃O₁₀.", "Its Eu has a moment of about 6 μB, which marks it as trivalent, or nearly so. The real trivalent ion has no moment in its ground state, since its orbital moment, which is left out here, cancels its spin. r²SCAN also puts its one empty majority-spin 4f level at or just above the Fermi level, which closes any real gap or makes it far too narrow.", "The magnetic order is undecided, since the lowest states are too close to rank with confidence.", "The gap depends on the order: in r²SCAN and on the same k-points, another state, with opposed spins and no net moment, has a gap that is 0.06 eV wider.", "The band gap is indirect, from Γ to the zone-boundary point k = (0, 0, 0.5). Both edges of the gap belong to the majority spin. The least direct gap within one spin lies at the zone-boundary point k = (0.5, 0, −0.5). Here k is in the reciprocal axes of the conventional cell."]}, "run_times": {"relaxation_and_ground_state": ["The learned potential PET-OMat, first guess at the structure, which DFT may not use (32 atoms): 8 s on 4 vCPUs (AMD EPYC).", "r²SCAN single point, 24 runs (spin-polarised): from 15 s (32 atoms, 48 k-points, light settings) to 1.7 min (32 atoms, 96 k-points) on 16 vCPUs (Intel Xeon), summing to 16 min.", "r²SCAN relaxation (32 atoms, 48 k-points, spin-polarised, 7 steps): 84 s on 16 vCPUs (Intel Xeon).", "r²SCAN single point with band energies, 2 runs (32 atoms, 96 k-points, spin-polarised): 77 s (bands at 46 k-points) and 2.1 min (bands at 108 k-points) on 16 vCPUs (Intel Xeon).", "Together these used 5.5 vCPU-hours."]}}